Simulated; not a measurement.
{"formula": "SnO2", "space_group": "Pa-3", "property": "band gap", "method": {"name": "HSE06, without phonons or spin–orbit coupling, but for the values that name the coupling", "program": "dft", "known_error": "In our tests on 31 oxides and halides of Zn, Cd, Ga, In, Ge, Sn or Sb, HSE06's gap was nearly always narrower than the measured one, by 0.55 eV on average."}, "notes": ["HSE06's band edges were sought on its k-mesh, at points where the ground state's bands lie at or near their edges, and where its own levels pointed to a narrower gap. So a place that symmetry doesn't fix is usually taken from those bands, and is only rough.", "The change that spin–orbit coupling makes to the gap is from HSE06 made self-consistent with it.", "Coordinates of k are in the reciprocal axes of the conventional cell."], "structure": {"cell": {"a": 5.101}, "sites": [["Sn", "4a", 0, 0, 0], ["O", "8c", 0.3397, 0.3397, 0.3397]], "relaxed_in": "r²SCAN", "starting_structure": "a calculated one from the Materials Project"}, "values": {"band_gap_eV": 2.57, "gap_type": "indirect", "valence_top_at": "near k = (0.36, 0, 0.12)", "conduction_bottom_at": "Γ", "least_direct_gap_eV": 2.67, "least_direct_gap_at": "Γ", "band_gap_with_spin_orbit_eV": 2.57, "least_direct_gap_with_spin_orbit_eV": 2.67}, "measured": ["Measured on SnO2 (rutile, P42/mnm): band gap 3.7 eV (0 K).", "Measured on SnO2 (P42/mnm): band gap 3.5 eV (approximate).", "Measured on SnO2 (rutile, P42/mnm): band gap 3.7 eV.", "Measured on SnO2 (rutile, P42/mnm): band gap 3.8 eV (powder, UV-vis-NIR diffuse reflectance).", "Measured on SnO2 (P42/mnm): band gap 3.6 eV (bulk)."], "ground_state": {"method": "r²SCAN", "program": "dft", "energy_above_hull_meV_per_atom": 99, "band_gap_eV": 1.59, "band_gap_with_spin_orbit_eV": 1.6, "magnetic_order": "none"}, "notes_on_the_results": {"notes": ["The remaining notes are on the crystal's structure and ground state.", "The crystal lies 99 meV per atom above another structure of this formula, one from the Materials Project in space group P4_2/mnm."]}, "run_times": {"this_property": ["HSE06 single point with band energies, 2 runs (12 atoms, bands at 1 k-point): 10 s (32 k-points) and 29 s (5×5×5 k-mesh) on 16 vCPUs (AMD EPYC).", "HSE06+SOC single point with band energies (12 atoms, 32 k-points, bands at 1 k-point): 41 s on 16 vCPUs (AMD EPYC).", "Together these used 21 vCPU-minutes."]}}